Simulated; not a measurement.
{"formula": "Ni4CuN", "space_group": "C2/c", "property": "electric field gradients and quadrupole couplings", "method": {"name": "r²SCAN", "program": "our DFT code", "known_error": "In our tests on 74 crystals, 83 quadrupole couplings of various elements lay typically 10% from the measured ones, and within 25% four times in five, though small ones can be far off."}, "notes": ["The gradients are for atoms at rest. Vzz is the tensor's principal value of largest size. A coupling is the size of eQVzz/h, for the isotope's tabulated quadrupole moment Q (Stone, IAEA, INDC(NDS)-0833, 2021). A site's number counts its element's sites in the structure's order."], "caution": "Some of these results are doubtful; see the notes after them.", "values": {"sites": {"Ni1": {"Vzz_1e21_V_per_m2": 4.88, "asymmetry": 0.56, "isotope": "61Ni", "quadrupole_coupling_size_MHz": 19.1, "highest_NQR_line_MHz": 10.0}, "Ni2": {"Vzz_1e21_V_per_m2": 6.19, "asymmetry": 0.42, "isotope": "61Ni", "quadrupole_coupling_size_MHz": 24.2, "highest_NQR_line_MHz": 12.5}, "Cu": {"Vzz_1e21_V_per_m2": 0.68, "asymmetry": 0.11, "Vzz_axis": "towards a neighbouring Ni", "isotope": "63Cu", "quadrupole_coupling_size_MHz": 3.63, "highest_NQR_line_MHz": 1.82}, "N": {"Vzz_1e21_V_per_m2": -0.8, "asymmetry": 0.67, "isotope": "14N", "quadrupole_coupling_size_MHz": 0.398, "highest_NQR_line_MHz": 0.365}}}, "structure": {"cell": {"a": 11.273, "b": 4.499, "c": 4.97, "beta": 106.05}, "sites": [["Ni", "8f", 0.0944, 0.0857, 0.9416], ["Ni", "8f", 0.1954, 0.4155, 0.6483], ["Cu", "4e", 0, 0.4031, 0.25], ["N", "4c", 0.25, 0.25, 0]], "relaxed_in": "r²SCAN", "starting_structure": "a calculated one from the Alexandria database"}, "ground_state": {"method": "r²SCAN", "program": "our DFT code", "energy_above_hull_meV_per_atom": 51, "magnetic_order": "none"}, "notes_on_the_results": {"notes": ["By Löwdin's projections, Cu's d orbitals hold 9.78 electrons, and dxy + dx²−y² − (dxz + dyz)/2 − dz² is 0.00, with z along the axis of Vzz. These counts move charge from anions to cations, so they compare only between sites with like neighbours, and to about 0.03 electron. A positive imbalance makes Vzz more positive, but uneven p orbitals, which aren't counted, often outweigh it.", "The gradient at Ni1 and Ni2 is less sure than the known error says. In our repeats of gradients over 0.3 × 10²¹ V/m² that passed our other checks, our DFT code's and VASP's sizes differed by over a quarter at 17 of 48 sites of Ni and 12 of 44 of Ir, against 4% of all others.", "At Ni1, Ni2 and N, a coarser mesh of k-points may change the gradient by up to a quarter, or by 0.04 × 10²¹ V/m² where it is small."]}, "run_times": {"this_property": ["Our DFT code, r²SCAN single point with electric field gradients, 2 runs (12 atoms): 21 s (768 k-points) and 35 s (1,625 k-points) on 16 vCPUs (AMD EPYC).", "Our DFT code, r²SCAN single point (12 atoms, 768 k-points): 31 s on 16 vCPUs (AMD EPYC).", "Together these used 23 vCPU-minutes."]}}